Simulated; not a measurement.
{"formula": "InGeO3", "space_group": "P-31m", "property": "lattice thermal conductivity", "of": {"temperature_K": 600}, "method": {"name": "the phonons' Boltzmann equation with three-phonon, four-phonon and isotope scattering, and wave-like tunnelling between branches, on forces from r²SCAN", "program": "The DFT code, phono3py 4.13 and FourPhonon 1.3, with our own scripts for the force constants", "known_error": "In our test of r²SCAN near 300 K on 44 crystals that are bonded in three dimensions, it lay typically 13% above single crystals' measured values and 50% above polycrystals', and one in ten was off by a factor of 2."}, "notes": ["The crystal is taken as perfectly ordered, and any mixing of its elements on one kind of site, as in a solid solution, would usually lower the conductivity, and greatly if their masses differ widely.", "The conductivity is a mean over directions, for the perfect lattice as it is at 0 K, whether or not that survives to this temperature.", "The force constants were fitted to the forces in 96 randomly displaced supercells, with Born charges found by perturbation theory with r²SCAN.", "The strongest bonds set the cubic forces' share, which says little of a loosely held atom.", "The carriers' medians are weighted by the heat that each mode carries, and that of the free path needn't be the product of the other two. These medians follow whichever modes still carry the heat, so more scattering can raise them.", "Branches are counted from the lowest at each wavevector.", "The phonons' mesh has 1,089 wavevectors, and a listed mode's share of the heat is that of all its equivalent wavevectors together. The modes nearest Γ also stand for the longer waves that the mesh misses, so their shares, and those of the lowest frequencies, depend on the mesh.", "Tunnelling between branches is in the conductivity, and is left out of the shares of the heat and of the medians.", "The grains' walls are taken to scatter every phonon. The values by axis within one grain have the bulk crystal's tunnelling.", "Wavevectors q are in the reciprocal axes of the conventional cell.", "The remaining notes are on the crystal's structure and ground state.", "The gap of an oxide of Zn, Cd, In or tetravalent Sn in r²SCAN is often half the real one."], "values": {"conductivity_W_per_m_K": 9.1, "conductivity_by_axis_W_per_m_K": {"a": 10, "b": 10, "c": 7.3}, "isotopically_pure_conductivity_W_per_m_K": 9.1, "conductivity_in_100_nm_grains_W_per_m_K": 4.8, "conductivity_by_axis_within_one_100_nm_grain_W_per_m_K": {"a": 5.6, "b": 5.6, "c": 3.1}, "frequency_below_which_heat_is_carried_in_100_nm_grains_cm-1": {"50%": 73, "90%": 182}, "percent_of_heat_by_the_lowest_three_branches_in_100_nm_grains": 67, "lattice_thermal_diffusivity_mm2_per_s": 3.5, "isochoric_heat_capacity_MJ_per_m3_K": 2.63, "heat_carriers": {"median_free_path_nm": 91, "median_speed_km_per_s": 3.1, "median_lifetime_ps": 27, "percent_of_heat_capacity_that_carries_half_the_heat": 0.49}, "frequency_below_which_heat_is_carried_cm-1": {"50%": 49, "90%": 138}, "percent_of_heat_by_frequency_cm-1": {"0 to 20": 8, "20 to 40": 27, "40 to 60": 27, "60 to 80": 12, "80 to 100": 7, "100 to 120": 6, "120 to 140": 3, "140 to 160": 3, "160 to 180": 1, "180 to 200": 1, "over 200": 4}, "percent_of_heat_by_branch": {"1": 29, "2": 29, "3": 23, "4": 9, "5": 2, "6": 2, "7 to 30": 6}, "modes_that_carry_the_most_heat": [{"branch": 2, "at": "q = (1/11, 0, 1/9)", "equivalent_wavevectors": 12, "frequency_cm-1": 28, "speed_km_per_s": 3.1, "lifetime_ps": 120, "percent_of_heat": 6.5}, {"branch": 3, "at": "q = (1/11, 0, 1/9)", "equivalent_wavevectors": 12, "frequency_cm-1": 50, "speed_km_per_s": 5.5, "lifetime_ps": 36, "percent_of_heat": 6.0}, {"branch": 3, "at": "q = (1/11, 0, 0)", "equivalent_wavevectors": 6, "frequency_cm-1": 42, "speed_km_per_s": 6.3, "lifetime_ps": 45, "percent_of_heat": 5.8}, {"branch": 1, "at": "q = (1/11, 0, 1/9)", "equivalent_wavevectors": 12, "frequency_cm-1": 27, "speed_km_per_s": 3.4, "lifetime_ps": 67, "percent_of_heat": 4.3}, {"branch": 1, "at": "q = (1/11, 0, 0)", "equivalent_wavevectors": 6, "frequency_cm-1": 16, "speed_km_per_s": 2.5, "lifetime_ps": 220, "percent_of_heat": 4.3}, {"branch": 2, "at": "q = (1/11, 0, 0)", "equivalent_wavevectors": 6, "frequency_cm-1": 24, "speed_km_per_s": 3.6, "lifetime_ps": 95, "percent_of_heat": 3.9}, {"branch": 3, "at": "q = (0, 0, 1/9)", "equivalent_wavevectors": 2, "frequency_cm-1": 33, "speed_km_per_s": 5.1, "lifetime_ps": 110, "percent_of_heat": 3.3}, {"branch": 2, "at": "q = (1/11, 0, 2/9)", "equivalent_wavevectors": 12, "frequency_cm-1": 42, "speed_km_per_s": 3.3, "lifetime_ps": 43, "percent_of_heat": 2.0}], "heat_capacity_weighted_anharmonic_linewidth_percent_of_frequency": 2.7, "cubic_forces_at_classical_thermal_displacements_percent_of_harmonic": 22, "four_phonon_percent_of_heat_carrying_phonons_scattering": 10, "tunnelling_percent_of_conductivity": 3}, "structure": {"cell": {"a": 5.316, "c": 5.959}, "sites": [["In", "2c", "1/3", "2/3", 0], ["Ge", "2e", 0, 0, 0.2967], ["O", "6k", 0.317, 0, 0.1973]], "relaxed_in": "r²SCAN", "starting_structure": "a calculated one from the Alexandria database"}, "ground_state": {"method": "r²SCAN", "program": "dft", "energy_above_hull_meV_per_atom": 82, "magnetic_order": "none"}, "notes_on_the_results": {"notes": ["The conductivity would be 11% higher without four-phonon scattering, and 1% lower in the relaxation-time approximation.", "Our own correction for the longest sound waves, which phono3py's mesh samples poorly, gives 15% of the conductivity.", "Tunnelling isn't calculated again for the mean values without four-phonon scattering, with one isotope of each element and in grains, but is held at 0.31 W/(m K).", "By the fitted force constants, the lowest optical mode at Γ is 83 cm⁻¹, moving the atoms mostly along c, with 94% of its kinetic energy on In; and the lowest mode of the waves that double the cell, at A, is 46 cm⁻¹, moving the atoms mostly perpendicular to c, with 52% of its kinetic energy on In, 26% on Ge and 21% on O.", "A separate calculation of its harmonic spectrum, by frozen waves, found no imaginary mode at its own wavevectors."]}, "run_times": {"this_property": ["Drawing of randomly displaced supercells: 1 s on 4 vCPUs (AMD EPYC).", "r²SCAN single point, 22 runs: from 7 s (40 atoms, 12 k-points) to 14 s (50 atoms, 12 k-points) on 16 vCPUs (AMD EPYC), summing to 3.7 min.", "r²SCAN single point, 78 runs: from 12 s (30 atoms, 2×2×2 k-mesh) to 29 s (50 atoms, 6 k-points) on 4 vCPUs (AMD EPYC), summing to 26 min.", "r²SCAN DFPT permittivity and Born charges with their ground state (10 atoms, 5×5×5 k-mesh, further k-points of its own for the field's response): 20 s on 16 vCPUs (AMD EPYC).", "phono3py and FourPhonon, phonon Boltzmann transport with three-phonon scattering and randomly sampled four-phonon processes, after a fit of force constants to given forces (10 atoms, 1,089 three-phonon q-points): 5.2 min on 16 vCPUs (Intel Xeon).", "Together these used 4.2 vCPU-hours."]}}